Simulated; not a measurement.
{"formula": "NbPdAuZn", "space_group": "P4mm", "property": "Mössbauer parameters", "of": {"nucleus": "197Au"}, "method": {"name": "r²SCAN", "program": "dft", "known_error": "Those of linear gold(I) were 11 to 38% too small, and those of square-planar gold(III) up to 1.9 mm/s off, most of all where the measured one is near zero."}, "notes": ["Spin–orbit coupling is left out, which can move the gradients at and beside Au. In our tests it moved some heavy elements' by next to nothing, and Bi's in Bi₂Se₃ by over half.", "The line was fitted to shifts from −1.47 to +2.45 mm/s, so one outside that range may be further off."], "values": {"sites": {"Au": {"isomer_shift_mm_per_s": null, "quadrupole_splitting_mm_per_s": -0.14, "Vzz_1e21_V_per_m2": -1.34, "asymmetry": 0, "Vzz_axis": "along c"}}}, "structure": {"cell": {"a": 2.867, "c": 7.654}, "sites": [["Nb", "1a", 0, 0, 0], ["Pd", "1b", 0.5, 0.5, 0.2598], ["Au", "1b", 0.5, 0.5, 0.7246], ["Zn", "1a", 0, 0, 0.4794]], "relaxed_in": "r²SCAN", "starting_structure": "a calculated one from the Alexandria database"}, "ground_state": {"method": "r²SCAN", "program": "dft", "energy_above_hull_meV_per_atom": 67, "magnetic_order": "none"}, "notes_on_the_results": {"notes": ["The parameters are for atoms at rest. Velocities are for the γ ray of 77.3 keV. The splitting has the sign of eQVzz, for the ground level's tabulated quadrupole moment Q of +547 mb (Stone, IAEA, INDC(NDS)-0833, 2021).", "At Au the isomer shift comes out as +2.86 mm/s.", "By Löwdin's projections in the DFT code, Au's d orbitals hold 9.66 electrons, and dxy + dx²−y² − (dxz + dyz)/2 − dz² is +0.02, with z along the axis of Vzz. These counts move charge from anions to cations, so they compare only between sites with like neighbours, and to about 0.03 electron. A positive imbalance makes Vzz more positive, but uneven p orbitals, which aren't counted, often outweigh it.", "The isomer shift is against a source in Pt, from the density at the nucleus by a straight line that is fitted to the measured shifts of 12 sites. It misses those by nearly a fifth of their range, so the shift isn't given as a value."]}, "run_times": {"this_property": ["r²SCAN single point with electric field gradients (4 atoms, 15,680 k-points): 3.2 min on 4 vCPUs (Intel Xeon).", "r²SCAN single point with electric field gradients on a coarser k-mesh as a check (4 atoms, 6,174 k-points): 42 s on 4 vCPUs (Intel Xeon).", "r²SCAN single point (4 atoms, 3,072 k-points): 37 s on 4 vCPUs (AMD EPYC).", "Together these used 18 vCPU-minutes."]}}